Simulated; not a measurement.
{"formula": "Cu2InAlSe4", "space_group": "I-4", "property": "doping limits", "method": {"name": "r²SCAN supercells of the charged native defects, at one k-point, corrected for their size, and set against HSE06's band edges", "program": "VASP 6.6.1, with our DFT code for the band edges and the permittivity, and pydefect 0.10.1 for the correction", "known_error": "Where two crystals' limits differed by 0.75 eV or more, the one with the lower value had reached the higher measured carrier density in 26 of 26 p-type pairs, mostly against three oxides, and 36 of 47 n-type ones, and in wide gaps the limits can be too hopeful by 0.7 eV or more."}, "notes": ["The limits are from vacancies of Cu, In, Al and Se; interstitial Cu, In, Al and Se; the antisites Se on Cu, Se on Al, Se on In, Cu on Se, Al on Se, Al on Cu, In on Se, In on Cu, Cu on Al, Cu on In and In on Al. Net charges are in brackets, with any spin. With its electrons paired, each is taken at its usual charges, or, if it has none, at growing charges of both signs, up to one that is too great for it, and beyond 4 only as far as its ions' full charges lead. Unpaired electrons are tried where one of those states has a level for them. A listed state needn't be the defect's stable one anywhere in the gap, and at a high charge may include carriers that the host traps beside it. The supercell has 48 atoms, and its images lie 10.7 Å apart. There, at one mean-value k-point, away from Γ, VASP relaxed 90 defect structures with PBEsol, and then, with r²SCAN, each defect's best at each charge that it held. A relaxation stops, often at its first step in the second functional, once it is predicted to gain under 4 meV more in the first or 8 meV in the second, and that gain is counted. One that runs out of steps may have up to 50 meV left. The size correction (after Kumagai and Oba) uses a static permittivity of 10.8 to 11.3 by axis.", "A limit is the Fermi level at which the first of these native defects costs nothing, and says nothing of whether a dopant dissolves or is shallow.", "The remaining notes are on the crystal's structure and ground state.", "r²SCAN puts Cu's and Ag's filled d levels too high, so such a compound's gap is typically 0.6 to 1.1 eV too narrow, and can close."], "values": {"host_band_gap_eV": 1.47, "p_type_limit_above_valence_band_eV": -0.14, "n_type_limit_below_conduction_band_eV": 0.4, "growth_for_these_limits": "the best for each doping"}, "structure": {"cell": {"a": 5.697, "c": 11.364}, "sites": [["Cu", "2a", 0, 0, 0], ["Cu", "2c", 0, 0.5, 0.25], ["In", "2b", 0, 0, 0.5], ["Al", "2d", 0, 0.5, 0.75], ["Se", "8g", 0.2337, 0.2368, 0.8681]], "relaxed_in": "r²SCAN", "starting_structure": "a calculated one from the Materials Project"}, "ground_state": {"method": "r²SCAN", "program": "our DFT code", "energy_above_hull_meV_per_atom": 4, "magnetic_order": "none"}, "notes_on_the_results": {"notes": ["Aligned by the mean electrostatic potential, HSE06's valence-band top lies 0.64 eV below r²SCAN's, and its conduction-band bottom 0.13 eV above r²SCAN's, whose gap is 0.70 eV with the supercell's settings. The chemical potentials are bounded by the crystal's competing phases, calculated in our DFT code with r²SCAN at 0 K. Any lower form of its own formula is ignored. These energies put the crystal 4 meV per atom above its competing phases of other formulas, which is within the functional's error, so it is taken as level with them, which narrows the chemical potentials' range or fixes them.", "p-type limit: −0.14 eV, counted from the valence-band top into the gap, and so inside the band. Only with the Fermi level there would In on Cu (2+) cost nothing. By HSE06's edges that is too near the edge to tell whether p-type doping is hindered. This is with chemical potentials, counted from the elements at 0 K, of −0.46 eV for Cu, −1.78 eV for In, −2.56 eV for Al and 0.00 eV for Se, in equilibrium with elemental Se, solid CuAlSe₂ from the Materials Project, solid CuInSe₂ from the Materials Project and solid Cu₂InSe₃ from OQMD. The limit depends on how stable solid Cu₂InSe₃ really is, for which only a predicted structure was used.", "In that growth, with the Fermi level at the valence-band top, the formation energies, in the order in which the donors would pin it, are 0.27 eV for In on Cu (2+), 0.29 eV for Al on Cu (2+), 2.49 eV for interstitial Al (3+), 0.89 eV for Se on Al (+), 0.89 eV for Se on In (+), 0.92 eV for interstitial Cu (+), 2.24 eV for the Se vacancy (2+), 1.25 eV for Se on Cu (+), 1.46 eV for In on Cu (+, spin 1/2), 4.41 eV for interstitial In (3+), 4.84 eV for In on Se (3+), 3.64 eV for interstitial Al (2+, spin 1/2), 4.07 eV for interstitial In (2+, spin 1/2), 4.16 eV for In on Se (2+, spin 1/2), 7.54 eV for Al on Se (3+), 2.93 eV for Cu on Se (+), 3.35 eV for the Se vacancy (+, spin 1/2), 6.79 eV for Al on Se (2+, spin 1/2), 3.84 eV for In on Se (+), 3.98 eV for interstitial In (+) and 6.06 eV for Al on Se (+, spin 1). Where a defect costs more at a greater charge, by these energies it never takes that charge with the Fermi level in the gap. In on Cu (2+) has 4 Se at 2.62 Å, where Cu had 4 Se at 2.43 Å.", "n-type limit: 0.40 eV, counted from the conduction-band bottom into the gap. With the Fermi level there, the Cu vacancy (−) and Cu on Al (−, spin 1/2) cost nothing. This is with chemical potentials, counted from the elements at 0 K, of 0.00 eV for Cu, −1.20 eV for In, −1.98 eV for Al and −0.52 eV for Se, in equilibrium with elemental Cu, solid CuAlSe₂ from the Materials Project and solid CuInSe₂ from the Materials Project.", "In that growth, with the Fermi level at the conduction-band bottom, the formation energies, in the order in which the acceptors would pin it, are −0.40 eV for the Cu vacancy (−), −0.40 eV for Cu on Al (−, spin 1/2), −0.38 eV for Cu on In (−, spin 1/2), −0.52 eV for Cu on Al (2−), −0.51 eV for Cu on In (2−), 0.45 eV for the Al vacancy (3−), 0.51 eV for the In vacancy (3−), 0.37 eV for the Al vacancy (2−, spin 1/2), 1.09 eV for the In vacancy (2−, spin 1/2), 3.88 eV for Cu on Se (3−), 4.02 eV for interstitial Se (3−, spin 1/2), 2.68 eV for the Se vacancy (2−), 2.69 eV for interstitial Se (2−), 5.13 eV for In on Se (3−), 5.45 eV for Al on Se (3−), 4.59 eV for In on Se (2−, spin 1/2), 2.41 eV for the Se vacancy (−, spin 1/2), 5.55 eV for Al on Se (2−, spin 1/2), 2.92 eV for Cu on Se (−), 3.66 eV for interstitial Se (−, spin 1/2), 4.06 eV for In on Se (−) and 5.02 eV for Al on Se (−). Where a defect costs more at a greater charge, by these energies it never takes that charge with the Fermi level in the gap. Around the Cu vacancy (−), its 4 nearest Se (at first 2.43 Å away) move about 0.05 Å inwards.", "Se on Cu (3+), Se on Cu (2+), Se on Al (3+), Se on Al (2+), Se on In (3+), Se on In (2+), Cu on Se (3+), Cu on Se (2+), Al on Se (5+), Al on Se (4+), In on Se (5+) and In on Se (4+) are left out, since each doesn't hold that charge here, and takes electrons from the valence band or from distant atoms. Cu on Se (2−), In on Al (2−) and In on Al (−) are left out, since each doesn't hold that charge here, and gives electrons to the conduction band or to distant atoms. Whether a defect holds a charge was tested only in PBEsol or r²SCAN, so a state that is left out might be held with the Fermi level between r²SCAN's band edge and HSE06's. The p-type limit lies beyond r²SCAN's own band edge, so such a state could pin the Fermi level sooner. A hole or an electron in a wide orbital that is made of a band's own states is taken to move with that band's edge from r²SCAN to HSE06. The formation energies above include that change, which is 1.29 eV for interstitial In (3+), 0.64 eV for interstitial In (2+, spin 1/2), 0.64 eV for Al on Se (+, spin 1), 2.57 eV for Al on Se (3+), 1.93 eV for Al on Se (2+, spin 1/2), 1.29 eV for In on Se (3+), 0.64 eV for In on Se (2+, spin 1/2), 0.64 eV for the In vacancy (2−, spin 1/2) and 0.64 eV for interstitial Se (−, spin 1/2)."]}, "run_times": {"this_property": ["Our DFT code, r²SCAN single point (8 atoms, 4×4×4 k-mesh): 9 s on 4 vCPUs (Intel Xeon Platinum 8488C).", "Our DFT code, HSE06 single point (8 atoms, 75 k-points): 30 s on 16 vCPUs (Intel Xeon).", "Our DFT code, r²SCAN single point with band energies (8 atoms, 5×5×5 k-mesh, bands at 4 k-points): 11 s on 4 vCPUs (Intel Xeon 6975P-C).", "Our DFT code, r²SCAN DFPT Γ-point phonons, permittivity and Born charges with their ground state (8 atoms, 200 k-points, further k-points of its own for the field's response): 2.2 min on 16 vCPUs (AMD EPYC).", "pydefect, finite-size charge corrections, 138 runs: 2 to 3 s each on 4 vCPUs (AMD EPYC), summing to 5.5 min.", "Its runs, timed or not, include those on the perfect crystal, and any on an element, but not those behind its hull of competing phases."]}}